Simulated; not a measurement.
{"formula": "K2Au(IO3)5", "space_group": "Cmc2_1", "property": "orbital make-up of the electronic states", "method": {"name": "r²SCAN, with Löwdin's projections of the states", "program": "our DFT code", "known_error": "In our tests on 61 crystals, our DFT code and VASP agreed within 0.05 eV on a centre and 1 point on a share nine times in ten, but another choice of orbitals often changes a share by 10 to 60% of itself, and typically moves a centre by 0.1 eV, or by 0.3 for an early metal's d and 0.7 for a metal's p."}, "notes": ["Our DFT code projects the states on free atoms' orbitals, made orthogonal by Löwdin's method, and our own script averages over energy, so counts and shares are approximate.", "A shell's centre is the mean energy of the middle 80% of its filled states, over all its element's atoms, and its marks are the means around their 10% and 90% points. Its count includes its share of the bonds, so a formally empty shell has one too.", "What a shell has below the lowest energy that is counted, as in the 2s bands of N, O and F, is left out, so its count can be short.", "Energies are from the valence-band top, and states are counted down to −12 eV, or −17 for K 3p. A shell may have gaps between its marks, so its centre is a mean and needn't be a level. Weight in a distant band can pull a mark far out, and the centre too.", "The shares of the highest filled and the lowest empty state are means over any states that are degenerate with them. Those within 0.3 eV can differ, since a flatter band nearby can outweigh that state.", "The rest of the states lies in shells that aren't named, such as most elements' outer s, or in no orbital, as between the atoms. Most metals' empty p shells aren't projected on, so their neighbours' counts and shares take in part of that weight.", "These states are calculated without spin–orbit coupling, which would split Au 5d and I 5p.", "The remaining notes are on the crystal's structure and ground state.", "In our tests on compounds of Rh, Ir, Pd, Pt or Au with oxygen or a halogen, the gap in r²SCAN was typically 30 to 50% narrower than HSE06's, which may itself be too wide."], "structure": {"cell": {"a": 11.575, "b": 11.733, "c": 11.542}, "sites": [["K", "8b", 0.2301, 0.2383, 0], ["Au", "4a", 0, 0.0119, 0.1127], ["I", "4a", 0, 0.2388, 0.2763], ["I", "4a", 0, 0.256, 0.7199], ["I", "4a", 0, 0.501, 0.991], ["I", "8b", 0.2433, 0.4831, 0.2432], ["O", "4a", 0, 0.1567, 0.5901], ["O", "4a", 0, 0.1821, 0.122], ["O", "4a", 0, 0.3635, 0.919], ["O", "8b", 0.1169, 0.3422, 0.6643], ["O", "8b", 0.1189, 0.4298, 0.4147], ["O", "8b", 0.1206, 0.1582, 0.3307], ["O", "8b", 0.1454, 0.3931, 0.1623], ["O", "8b", 0.1586, 0.1203, 0.8036], ["O", "8b", 0.1715, 0.0159, 0.1057]], "relaxed_in": "r²SCAN", "starting_structure": "a calculated one from the Materials Project"}, "values": {"filled_shells": {"K 3p": {"electrons_per_atom": 6.0, "centre_eV": -10.89, "lower_mark_eV": -11.1, "upper_mark_eV": -10.7}, "Au 5d": {"electrons_per_atom": 8.8, "centre_eV": -3.56, "lower_mark_eV": -6.4, "upper_mark_eV": -1.0}, "I 5p": {"electrons_per_atom": 2.2, "centre_eV": -4.93, "lower_mark_eV": -7.6, "upper_mark_eV": -2.0}, "O 2p": {"electrons_per_atom": 4.9, "centre_eV": -2.27, "lower_mark_eV": -5.8, "upper_mark_eV": -0.5}}, "shares_within_0.3_eV_of_the_valence_band_top_percent": {"O 2p": 78, "Au 5d": 7, "I 5p": 6, "the rest": 9}, "shares_within_0.3_eV_of_the_conduction_band_bottom_percent": {"O 2p": 47, "Au 5d": 35, "I 5p": 9, "the rest": 9}, "shares_of_the_highest_filled_state_percent": {"O 2p": 79, "I 5p": 8, "Au 5d": 1, "the rest": 12}, "shares_of_the_lowest_empty_state_percent": {"O 2p": 45, "Au 5d": 32, "I 5p": 13, "the rest": 10}}, "ground_state": {"method": "r²SCAN", "program": "our DFT code", "energy_above_hull_meV_per_atom": 0, "magnetic_order": "none"}, "notes_on_the_results": {"notes": ["The highest energy at which K 3p holds most of the states is −10.67 eV, with no empty range between that and the next filled states."]}, "run_times": {"this_property": ["Our DFT code, r²SCAN single point with density of states (46 atoms, 3×3×3 k-mesh, 245-point k-mesh for the density of states): 2.9 min on 16 vCPUs (AMD EPYC)."]}}